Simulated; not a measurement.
{"formula": "BiMg2RhO6", "space_group": "R3", "property": "infrared spectrum", "method": {"name": "r²SCAN, from the harmonic vibrations at Γ and the Born charges", "program": "dft", "known_error": "In our tests of r²SCAN on 200 measured infrared and Raman lines of 41 crystals, half of the frequencies were within 1.6% and nine in ten within 7%, soft ones worst, but no intensity was compared with a measurement."}, "notes": ["By symmetry, the optical modes are 9A + 9E, seen in both Raman and infrared spectra.", "Only a few kinds of bond are examined in naming a mode's motion, so it may also stretch others.", "The lines are at their harmonic, transverse frequencies. Stability away from Γ wasn't calculated. Intensities are areas, averaged over directions and for a mole of the formula as it's written. A relative one has the largest as 100. Brackets give the direction of the field that is absorbed. Only the main shares of the kinetic energy are given.", "r²SCAN can greatly overstate the polar distortion of a salt of Pb or Bi, and the frequencies and the static permittivity may then be well off.", "The values leave out spin–orbit coupling."], "caution": "Some of these results are doubtful; see the notes after them.", "values": {"infrared_active_lines": 18, "strongest_line_cm-1": null}, "structure": {"cell": {"a": 5.263, "c": 14.082}, "sites": [["Bi", "3a", 0, 0, 0], ["Mg", "3a", 0, 0, 0.207], ["Mg", "3a", 0, 0, 0.7147], ["Rh", "3a", 0, 0, 0.5099], ["O", "9b", 0.0085, 0.6958, 0.1076], ["O", "9b", 0.0519, 0.3679, 0.271]], "relaxed_in": "r²SCAN", "starting_structure": "a calculated one from the Alexandria database"}, "ground_state": {"method": "r²SCAN", "program": "dft", "energy_above_hull_meV_per_atom": 63, "magnetic_order": "none"}, "notes_on_the_results": {"notes": ["In r²SCAN the gap is only 0.14 eV, under the 0.3 eV that we ask of an infrared spectrum. So the spectrum's numbers are only as calculated, and none but the number of lines counts as a value.", "The Born charges, as means over directions and each element's atoms, are 5.18 for Bi, 2.08 for Mg, 1.02 for Rh and −1.73 for O. A line's dipole needn't follow from the mean Born charges, since their principal values run from −2.41 to −1.04 for O.", "The remaining notes are on the crystal's structure and ground state.", "In r²SCAN, a gap as narrow as this crystal's is often half the real one, or less."]}, "run_times": {"this_property": ["r²SCAN DFPT Γ-point phonons, permittivity and Born charges with their ground state (10 atoms, 7×7×7 k-mesh, further k-points of its own for the field's response): 1.8 min on 16 vCPUs (Intel Xeon)."]}}